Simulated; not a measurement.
{"formula": "Sc6PdAl5", "space_group": "Cmmm", "property": "relaxed structure and formation energy", "method": {"name": "r²SCAN", "program": "dft", "known_error": "On alloys and other crystals with few anions or none in our tests, it missed measured formation enthalpies by 0.05 eV per atom and volumes by 1.5% on average. Its competing phases and elements may have used any of our builds. Put on one zero, their energies agreed within 0.13 meV per atom in nine of ten, but about one magnetic run in fifty ended in another state."}, "notes": ["A learned potential took the relaxation's first steps, and DFT finished it. No distortion of lower symmetry was looked for, except any that an order of spins or orbitals brings, so the crystal may be unstable against one.", "The hull is built from a list of measured and predicted phases of these elements, in the same method. Most of those were relaxed by a learned potential and then loosely by DFT, which in a few left the potential's cell as it was.", "In our tests the cohesive energies of 22 transition metals missed by 0.4 eV per atom on average, and a compound carries its elements' errors in proportion.", "The states at the Fermi level are averaged over about 0.1 eV.", "A label such as Sc1 counts that element's sites, in the structure's order.", "The formation energy is relative to hcp Sc (ferromagnetic in r²SCAN, unlike the real metal; the moments lower that metal by about 40 meV per Sc atom), fcc Pd (ferromagnetic in r²SCAN, unlike the real metal; the moments lower that metal by about 10 meV per Pd atom) and fcc Al.", "Our list of phases has no other structure of this formula, so none was compared."], "values": {"formation_energy_eV_per_atom": -0.523, "energy_above_hull_meV_per_atom": 41, "cohesive_energy_eV_per_atom": 4.38, "band_gap_eV": 0.0, "states_at_fermi_level_per_eV_per_atom": 0.61, "unenhanced_sommerfeld_coefficient_mJ_per_K2_per_mol_of_atoms": 1.45, "density_g_per_cm3": 3.7, "volume_Å3_per_atom": 19.13, "magnetic_order": "none", "dimensions_of_bonding": 3, "is_polar": false, "nearest_neighbours_Å": {"Sc–Pd": 2.88, "Sc–Al": 2.9}, "neighbours": {"Sc1": "2 Pd at 2.90 Å, 6 Al (2 at 2.91, 2 at 2.93 and 2 at 2.96 Å) and 6 Sc (4 at 3.33, 1 at 3.35 and 1 at 3.44 Å)", "Sc2": "1 Pd at 2.88 Å, 7 Al (1 at 2.90, 2 at 2.91 and 4 at 2.93 Å) and 6 Sc at 3.33 to 3.44 Å", "Pd": "8 Sc (4 at 2.88 and 4 at 2.90 Å) and 6 Al (4 at 3.36 and 2 at 3.40 Å)", "Al1": "8 Sc (4 at 2.90 and 4 at 2.93 Å), 4 Al at 3.38 Å and 2 Pd at 3.40 Å", "Al2": "8 Sc (6 at 2.91 and 2 at 2.93 Å), 4 Al (2 at 3.34 and 2 at 3.40 Å) and 2 Pd at 3.36 Å", "Al3": "8 Sc (6 at 2.93 and 2 at 2.96 Å) and 6 Al (2 at 3.30, 2 at 3.38 and 2 at 3.40 Å)"}, "lowest_mixture_of_other_formulas": [{"formula": "Sc11Pd4Al9", "space_group": "Cmmm", "share_of_atoms": 0.5, "formation_energy_eV_per_atom": -0.677, "structure_is_from": "Alexandria"}, {"formula": "ScAl", "space_group": "Pbam", "share_of_atoms": 0.375, "formation_energy_eV_per_atom": -0.479, "structure_is_from": "OQMD"}, {"formula": "Sc2Al", "space_group": "P6_3/mmc", "share_of_atoms": 0.125, "formation_energy_eV_per_atom": -0.376, "structure_is_from": "the Materials Project"}], "energy_above_that_mixture_meV_per_atom": 41}, "structure": {"cell": {"a": 4.747, "b": 14.238, "c": 6.791}, "sites": [["Sc", "4k", 0, 0, 0.2466], ["Sc", "8n", 0, 0.3358, 0.2471], ["Pd", "2b", 0.5, 0, 0], ["Al", "2c", 0.5, 0, 0.5], ["Al", "4i", 0, 0.1673, 0], ["Al", "4j", 0, 0.1693, 0.5]], "relaxed_in": "r²SCAN", "before_relaxation": {"source": "a calculated one from the Alexandria database", "space_group": "Cmmm", "cell": {"a": 4.758, "b": 14.276, "c": 6.792}, "sites": [["Sc", "4k", 0, 0, 0.248], ["Sc", "8n", 0, 0.3353, 0.2476], ["Pd", "2b", 0.5, 0, 0], ["Al", "2c", 0.5, 0, 0.5], ["Al", "4i", 0, 0.1667, 0], ["Al", "4j", 0, 0.1689, 0.5]]}}, "notes_on_the_results": {"notes": ["The relaxed crystal is itself among the listed phases, one from Alexandria.", "No lower state came from starting with parallel spins."]}, "run_times": {"relaxation_and_ground_state": ["The learned potential PET-MAD, first guess at the structure, which DFT may not use (12 atoms): 15 s on 4 vCPUs (AMD EPYC).", "r²SCAN single point, 5 runs (12 atoms): from 10 s (144 k-points, light settings) to 24 s (384 k-points) on 4 vCPUs (AMD EPYC), summing to 83 s.", "r²SCAN relaxation (12 atoms, 162 k-points, 6 steps): 14 s on 16 vCPUs (AMD EPYC).", "r²SCAN single point with band energies (12 atoms, 192 k-points, bands at 190 k-points): 8 s on 16 vCPUs (AMD EPYC).", "Together these used 12 vCPU-minutes."]}}